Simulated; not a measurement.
{"title": "HBr turning OH into H₂O, on bare Cu₂O(111) (after 1 HBr)", "sort": "an anion's removal by an acid", "process": "chemical etching, by neutral molecules or atoms in a vacuum, with no ions, light or solvent", "equation": "*Cu + *OH + HBr(g) → *Cu–Br + H₂O(g)", "notation": "A star marks an atom that is bound to the rest of the solid, a dot a dangling bond, and (g) one molecule or atom in the gas. A cation is written with every halogen that touches it, shared ones included, and without its other anions, so that isn't its valence.", "surface": "bare Cu₂O(111). The surface had already been through *Cu + *O + HBr(g) → *Cu–Br + *O–H. Each earlier step gave the lowest such product that a search found, whatever its barrier.", "molecules": ["HBr, hydrogen bromide"], "series": [{"series": "A molecule parts over two of the surface's atoms (the etchant: HBr; the proton's relay: none; the earlier steps: 1 × HBr on one anion; the atoms to which its halves are drawn: a cation and OH)", "what_changes": "the surface and its site", "here": "bare Cu₂O(111); Cu and OH"}, {"series": "A molecule parts over two of the surface's atoms (the etchant: HX; the proton's relay: none; the surface: bare Cu₂O(111); the earlier steps: 1 × HX on one O; the atoms to which its halves are drawn: Cu and OH)", "what_changes": "the halogen X", "here": "Br"}], "method": {"slab": "The slab was cut from the bulk crystal, with 4 trilayers, of which the lowest 2 are held. Its back is bare and relaxed. For this record DFT relaxed all but the 48 held atoms of the slab's 98 (Cu₆₄HO₃₂Br), in a periodic cell of 11.96 by 11.96 Å at 120° (1.24 nm²) that is 25 Å high. The cell's sides and the held atoms' places were set beforehand, with our DFT code, another plane-wave PAW code.", "dft": "Plane-wave PAW DFT in VASP 6.6.1, with a cutoff of 500 eV, the Γ point alone, Gaussian smearing of 0.01 eV and a dipole correction. Each gas is one molecule in a box, at the same cutoff. The PAW datasets are VASP's Br_GW, Cu_GW, H_GW and O_GW_new, whose projectors are applied in real space on slabs. Structures were converged on r²SCAN+rVV10's own forces, to 0.03 eV/Å unless a doubt says otherwise, by our optimiser, in which a learned potential only chooses the next point. Each energy is then a single point from a fresh start, with its total moment held at a whole number. Where a closed shell on a slab had orbitals that polarise easily, or a narrow gap, a start with opposed moments was tried too, and a triplet if that won, if the gap was narrow or, in r²SCAN+rVV10, if one atom had filled and empty levels close together. A molecule with a small gap was tried at other total moments. Other methods began from r²SCAN+rVV10's moments, and on a slab kept an open shell's total. The lowest state is given, and that search can miss a lower one. The values in HSE06-D3(BJ), rev-vdW-DF2 and RPBE are such single points on r²SCAN+rVV10's structures, and not those methods' own minima or saddles. RPBE has no dispersion term, so can put a state that dispersion binds, as it does a large adsorbed molecule, far too high. Short launches in RPBE start each run, seed its spins, and print the charges of r²SCAN+rVV10's orbitals, which they then hold still. Their energies and forces, of which VASP can warn, aren't used. HSE06's exact exchange is on VASP's coarser grid (PRECFOCK = Fast), which by an estimate puts about 1% of such cases off by 0.02 to 0.05 eV, or over 10% of a small value.", "search": "Paths were searched with the potential PET-MAD (PET-MAD-S 1.6, learned from r²SCAN without spin), with D3(BJ) added. From 4 choices of reacting atoms it relaxed 112 poses with the bonds half made, tried to climb from 16 of them to saddles, and drove the bonds from 26 other starts, and found 3 paths, repeats included. The choices were of these sorts: over two bonded atoms; over two atoms that aren't bonded. One of the lowest paths was then tried in DFT. Each saddle has a negative curvature in DFT, and was followed down on both sides. A lower path, or another reaction altogether, may exist. Any barrier between the gas and the path's start wasn't searched for in DFT. Beside those counts, a second search from 40 new starts, with another learned potential, offered DFT no further path. The lowest product was also sought by a second search, from new starts.", "zero_point_terms": "They are harmonic, from the vibrations of 18 atoms at and around the reacting bonds, with all the others held. DFT's are from central differences of 0.03 Å, which soften the turning of an X–H, so that a free H₂'s or HF's reads up to about 200i cm⁻¹. "}, "known_errors": ["This sort of step hasn't been checked against measurements. Where 17 saddles from the same search were set against experiments, mostly for small molecules on silicon and metals, r²SCAN+rVV10's energy from the gas was off by 0.38 eV on average (70% of their mean size), and too low in 16. These checks, and any counts of repeated searches, are from calculations in our DFT code, another code. The quickest 26 of 28 steps that were searched afresh in both codes had the same sort of outcome, though in one a search found only a part of the path. Their r²SCAN+rVV10 barriers and other energies differed by a mean 0.018 eV (under 2%), and by at most 0.05 eV but for two reaction energies (0.13 and 0.28 eV), whose searches probably found different products. The other 2 weren't compared.", "In a random 44 steps with a whole barrier, a harder search from another seed moved that by a mean 0.04 eV (3%), and lowered no highest saddle by over 0.05 eV, but in two it found only a barrier 0.3 or 0.5 eV (5 or 48%) higher. Of eight with a partial or stray path, it lowered one by 1.05 eV (75% of those barriers' mean). Of 11 with no barrier, it gave a saddle in one. ", "Energies are electronic ones, extrapolated to no smearing, with no zero-point, thermal or entropy terms and no spin–orbit coupling. They hold for this slab and coverage, and the slab's size wasn't varied for this case.", "A surface that earlier steps prepared may not be in its lowest form. "], "doubts": ["Some of these results are doubtful; see the notes after them."], "reacting_bonds": {"mechanism_searched": "The molecule's Br goes to Cu. Its H goes to OH, which leaves as H₂O.", "site_and_mechanism": "over two atoms that aren't bonded", "bonds_to_form": ["Cu80–Br99", "O93–H100"], "bonds_to_break": ["Br99–H100"], "bonds_free_to_break_or_stay": ["O93–Cu81", "O93–Cu85", "O93–Cu90"]}, "outcome": "One saddle was found on the path. The step's largest rise is from the path's end to the products apart.", "values": [{"quantity": "barrier, for a later part of the step", "definition": "The energy of the saddle less that of the path's start.", "eV": {"r²SCAN+rVV10": 0.29, "HSE06-D3(BJ)": 0.22, "rev-vdW-DF2": 0.25, "RPBE": 0.17}, "agreement": "The slab's 3 methods with dispersion span 0.07 eV, or 24% of r²SCAN+rVV10's value.", "zero_point_term_to_add_eV": {"r²SCAN+rVV10": -0.01}}, {"quantity": "saddle's energy from the gas, for a later part of the step", "definition": "The energy of the saddle less that of the reactants apart. It's negative where the saddle lies below the gas's level.", "eV": {"r²SCAN+rVV10": -0.57, "HSE06-D3(BJ)": -0.77, "rev-vdW-DF2": -0.53, "RPBE": -0.09}, "agreement": "The slab's 3 methods with dispersion agree on the sign, and span 0.24 eV, or 42% of r²SCAN+rVV10's value. RPBE, without dispersion, has the same sign as r²SCAN+rVV10.", "zero_point_term_to_add_eV": {"r²SCAN+rVV10": -0.01}}, {"quantity": "reverse barrier, for a part of the step", "definition": "The energy of the saddle less that of the path's end.", "eV": {"r²SCAN+rVV10": 1.57, "HSE06-D3(BJ)": 1.19, "rev-vdW-DF2": 1.41, "RPBE": 1.35}, "agreement": "The slab's 3 methods with dispersion span 0.38 eV, or 24% of r²SCAN+rVV10's value.", "zero_point_term_to_add_eV": {"r²SCAN+rVV10": -0.1}}, {"quantity": "largest rise", "definition": "Each method's own largest rise from one state to a later one, between the reactants and the products, among the states that it calculated. In r²SCAN+rVV10 it's from the path's end to the products apart.", "eV": {"r²SCAN+rVV10": 0.79, "HSE06-D3(BJ)": 0.71, "rev-vdW-DF2": 0.62, "RPBE": 0.17}, "agreement": "The slab's 3 methods with dispersion span 0.17 eV, or 22% of r²SCAN+rVV10's value.", "zero_point_term_to_add_eV": {"r²SCAN+rVV10": -0.06}}, {"quantity": "adsorption energy", "definition": "The energy of the path's start less that of the reactants apart. It's negative where the gas binds, before it reacts. Only places near the reacting sites were searched.", "eV": {"r²SCAN+rVV10": -0.86, "HSE06-D3(BJ)": -0.99, "rev-vdW-DF2": -0.79, "RPBE": -0.27}, "agreement": "The slab's 3 methods with dispersion agree on the sign, and span 0.20 eV, or 23% of r²SCAN+rVV10's value. RPBE, without dispersion, has the same sign as r²SCAN+rVV10.", "zero_point_term_to_add_eV": {"r²SCAN+rVV10": 0.0}}, {"quantity": "reaction energy", "definition": "The energy of the products apart less that of the reactants apart. It's negative where the step releases energy. The surface after was relaxed from this path's end, and may not be in its lowest form.", "eV": {"r²SCAN+rVV10": -1.36, "HSE06-D3(BJ)": -1.25, "rev-vdW-DF2": -1.32, "RPBE": -1.27}, "agreement": "The slab's 3 methods with dispersion agree on the sign, and span 0.11 eV, or 8% of r²SCAN+rVV10's value. RPBE, without dispersion, has the same sign as r²SCAN+rVV10.", "zero_point_term_to_add_eV": {"r²SCAN+rVV10": 0.04}}, {"quantity": "reaction energy before anything leaves", "definition": "The energy of the path's end less that of the reactants apart.", "eV": {"r²SCAN+rVV10": -2.15, "HSE06-D3(BJ)": -1.95, "rev-vdW-DF2": -1.94, "RPBE": -1.45}, "agreement": "The slab's 3 methods with dispersion agree on the sign, and span 0.21 eV, or 10% of r²SCAN+rVV10's value. RPBE, without dispersion, has the same sign as r²SCAN+rVV10.", "zero_point_term_to_add_eV": {"r²SCAN+rVV10": 0.1}}, {"quantity": "desorption energy of what leaves", "definition": "The energy of the products apart less that of the path's end. It includes the surface's relaxation afterwards, and no barrier to it was searched for.", "eV": {"r²SCAN+rVV10": 0.79, "HSE06-D3(BJ)": 0.71, "rev-vdW-DF2": 0.62, "RPBE": 0.17}, "agreement": "The slab's 3 methods with dispersion agree on the sign, and span 0.17 eV, or 22% of r²SCAN+rVV10's value. RPBE, without dispersion, has the same sign as r²SCAN+rVV10.", "zero_point_term_to_add_eV": {"r²SCAN+rVV10": -0.06}}], "notes": ["A separate search over sites and conformers found no product of this equation alone that lies more than 0.05 eV below this path's."], "states": {"about": "All of these are r²SCAN+rVV10's, unless a key names another method. An atom's number is its place in the cell, and a bonded neighbour is any atom within about 1.3 times the sum of the covalent radii, which at a saddle can be a mere contact. Energies count from the surface before the step, with any arriving gas far away. An imaginary wavenumber is from DFT's curvature along a direction that the optimiser's model gave, so its size is roughly a lower limit. Stiff vibrations are the harmonic ones above 1300 cm⁻¹, of the atoms around the reacting bonds alone. A slab's gap and edges are those of the whole thin slab at its k-points, surface states and underside included, so they aren't the material's own. Where a molecule has no bound empty level, its LUMO is a state of its box. The dipole is the whole cell's, and is positive where its positive end is on top. Bader's charges are from VASP's smooth valence density, in basins that critic2 found, and in tests lay up to 0.23 e from those of our DFT code (about 6% of Si's, and 10% of H's). ", "in_order": [{"state": "the surface before the step", "is": "a minimum", "lengths_Å": {"O93–Cu81": 1.85, "O93–Cu85": 1.93, "O93–Cu90": 1.92}, "stiff_vibrations_per_cm": [3625], "bonded_neighbours_Å": {"Cu80": "O72 1.89, Cu87 2.35, Cu59 2.43, Cu81 2.48, Cu92 2.55, Cu61 2.73", "Cu81": "O73 1.82, O93 1.85, Cu80 2.48, Cu53 2.72, Cu87 2.83", "Cu85": "O75 1.86, O93 1.93, Cu78 2.65, Cu55 2.70, Cu65 2.76, Cu90 2.78, Cu57 2.81", "Cu90": "O74 1.85, O93 1.92, Cu57 2.72, Cu78 2.75, Cu61 2.77, Cu85 2.78, Cu54 2.78", "O93": "H98 0.97, Cu81 1.85, Cu90 1.92, Cu85 1.93"}, "bader_charges_e": {"Cu80": 0.31, "Cu81": 0.6, "Cu85": 0.57, "Cu90": 0.57, "O93": -1.24}, "gap_eV": {"r²SCAN+rVV10": 0.84, "HSE06-D3(BJ)": 1.93}, "band_edges_from_the_vacuum_eV": {"r²SCAN+rVV10": {"highest_filled": -5.23, "lowest_empty": -4.4}, "HSE06-D3(BJ)": {"highest_filled": -5.87, "lowest_empty": -3.94}}, "dipole_e_Å": -0.03}, {"state": "the arriving gas", "is": "a molecule of HBr", "lengths_Å": {"Br99–H100": 1.42}, "stiff_vibrations_per_cm": [2650], "bonded_neighbours_Å": {"Br99": "H100 1.42", "H100": "Br99 1.42"}, "bader_charges_e": {"Br99": -0.13, "H100": 0.13}, "homo_lumo_gap_eV": {"r²SCAN+rVV10": 6.77, "HSE06-D3(BJ)": 7.31}}, {"state": "the path's start", "is": "a minimum", "energy_eV": -0.86, "lengths_Å": {"Cu80–Br99": 2.35, "O93–H100": 3.84, "Br99–H100": 1.59, "O93–Cu81": 1.85, "O93–Cu85": 1.9, "O93–Cu90": 1.91}, "stiff_vibrations_per_cm": [3597], "bonded_neighbours_Å": {"Cu80": "O72 1.90, Br99 2.35, Cu87 2.60, Cu92 2.61, Cu81 2.76, Cu59 2.82", "Cu81": "O73 1.82, O93 1.85, Cu80 2.76", "Cu85": "O75 1.84, O93 1.90, Cu55 2.68, Cu78 2.73, Cu57 2.82", "Cu90": "O74 1.86, O93 1.91, Cu54 2.62, Cu78 2.71, Cu57 2.73", "O93": "H98 0.97, Cu81 1.85, Cu85 1.90, Cu90 1.91", "Br99": "H100 1.59, Cu80 2.35", "H100": "Br99 1.59, Cu88 1.76"}, "bader_charges_e": {"Cu80": 0.44, "Cu81": 0.59, "Cu85": 0.57, "Cu90": 0.56, "O93": -1.23, "Br99": -0.22, "H100": 0.14, "sum over the atoms from the gas": -0.08}, "gap_eV": {"r²SCAN+rVV10": 0.91, "HSE06-D3(BJ)": 2.07}, "dipole_e_Å": 0.01, "other_bonds_since_the_reactants": "Cu88–H100 formed, and Cu79–Cu88 parted"}, {"state": "the saddle", "is": "a saddle", "energy_eV": -0.57, "lengths_Å": {"Cu80–Br99": 2.35, "O93–H100": 2.11, "Br99–H100": 1.45, "O93–Cu81": 1.86, "O93–Cu85": 2.02, "O93–Cu90": 1.89}, "angles_deg": {"H100–Br99–Cu80": 89, "Br99–H100–O93": 156, "Cu81–O93–H100": 88, "Cu85–O93–H100": 175, "Cu90–O93–H100": 89}, "stiff_vibrations_per_cm": [2334, 3417], "bonded_neighbours_Å": {"Cu80": "O72 1.87, Br99 2.35, Cu92 2.58, Cu87 2.74, Cu84 2.81, Cu59 2.82", "Cu81": "O73 1.82, O93 1.86, Cu85 2.68, Cu65 2.81", "Cu85": "O75 1.89, O93 2.02, Cu57 2.61, Cu55 2.62, Cu65 2.62, Cu81 2.68, Cu78 2.69", "Cu90": "O74 1.84, O93 1.89, Cu54 2.70, Cu78 2.73, Cu57 2.80", "O93": "H98 0.98, Cu81 1.86, Cu90 1.89, Cu85 2.02", "Br99": "H100 1.45, Cu80 2.35", "H100": "Br99 1.45"}, "bader_charges_e": {"Cu80": 0.45, "Cu81": 0.59, "Cu85": 0.5, "Cu90": 0.56, "O93": -1.25, "Br99": -0.1, "H100": 0.2}, "gap_eV": {"r²SCAN+rVV10": 0.88, "HSE06-D3(BJ)": 2.02}, "dipole_e_Å": 0.2, "other_bonds_since_the_reactants": "Cu77–Cu91 and Cu80–Cu84 formed, and Cu79–Cu88 and Cu80–Cu81 parted"}, {"state": "the path's end", "is": "a minimum", "energy_eV": -2.15, "lengths_Å": {"Cu80–Br99": 2.24, "O93–H100": 0.97, "Br99–H100": 3.43, "O93–Cu81": 2.9, "O93–Cu85": 2.86, "O93–Cu90": 4.41}, "stiff_vibrations_per_cm": [1588, 3650, 3754], "bonded_neighbours_Å": {"Cu80": "O72 1.85, Br99 2.24, Cu81 2.51, Cu90 2.63, Cu61 2.65, Cu88 2.83", "Cu81": "O73 1.94, Cu90 2.42, Cu85 2.48, Cu80 2.51, Cu65 2.54, Cu61 2.60, Br99 2.60", "Cu85": "O75 1.96, Cu90 2.45, Cu78 2.48, Cu81 2.48, Cu65 2.56, Cu57 2.58, Cu55 2.70, Br97 2.68", "Cu90": "O74 1.95, Cu81 2.42, Cu85 2.45, Cu57 2.59, Cu80 2.63, Cu78 2.63, Cu61 2.73, Cu54 2.73", "O93": "H100 0.97, H98 0.97, Cu77 2.14", "Br99": "Cu80 2.24, Cu81 2.60", "H100": "O93 0.97"}, "bader_charges_e": {"Cu80": 0.49, "Cu81": 0.41, "Cu85": 0.38, "Cu90": 0.37, "O93": -1.3, "Br99": -0.44, "H100": 0.67}, "gap_eV": {"r²SCAN+rVV10": 0.3, "HSE06-D3(BJ)": 0.96}, "dipole_e_Å": 0.14, "other_bonds_since_the_reactants": "Cu61–Cu81, Cu77–Cu91, Cu77–O93, Cu80–Cu88, Cu80–Cu90, Cu81–Cu85, Cu81–Cu90 and Cu81–Br99 formed, and Cu59–Cu80, Cu79–Cu88, Cu80–Cu87 and Cu80–Cu92 parted"}, {"state": "the surface after the step", "is": "a minimum", "lengths_Å": {"Cu80–Br99": 2.24}, "bonded_neighbours_Å": {"Cu80": "O72 1.85, Br99 2.24, Cu81 2.54, Cu61 2.65, Cu90 2.66, Cu88 2.76", "Cu81": "O73 1.94, Cu90 2.42, Cu85 2.51, Cu65 2.53, Cu80 2.54, Cu61 2.62, Br99 2.54", "Cu85": "O75 1.95, Cu90 2.45, Cu78 2.50, Cu81 2.51, Cu65 2.57, Cu57 2.64, Cu55 2.73, Br97 2.60", "Cu90": "O74 1.96, Cu81 2.42, Cu85 2.45, Cu57 2.61, Cu78 2.62, Cu80 2.66, Cu54 2.76, Cu61 2.77, Br99 2.81", "Br99": "Cu80 2.24, Cu81 2.54, Cu90 2.81"}, "bader_charges_e": {"Cu80": 0.48, "Cu81": 0.39, "Cu85": 0.38, "Cu90": 0.39, "Br99": -0.41}, "gap_eV": {"r²SCAN+rVV10": 0.3, "HSE06-D3(BJ)": 0.98}, "band_edges_from_the_vacuum_eV": {"r²SCAN+rVV10": {"highest_filled": -5.32, "lowest_empty": -5.02}, "HSE06-D3(BJ)": {"highest_filled": -5.93, "lowest_empty": -4.95}}, "dipole_e_Å": -0.12, "other_bonds_since_the_reactants": "Cu61–Cu81, Cu77–Cu91, Cu80–Cu88, Cu80–Cu90, Cu81–Cu85, Cu81–Cu90, Cu81–Br99, Cu85–Br97 and 1 more formed, and Cu59–Cu80, Cu79–Cu88, Cu80–Cu87 and Cu80–Cu92 parted"}, {"state": "the leaving gas", "is": "a molecule of H₂O", "lengths_Å": {"O93–H100": 0.96}, "stiff_vibrations_per_cm": [1630, 3778, 3882], "bonded_neighbours_Å": {"O93": "H100 0.96, H98 0.96", "H100": "O93 0.96"}, "bader_charges_e": {"O93": -1.22, "H100": 0.61}, "homo_lumo_gap_eV": {"r²SCAN+rVV10": 7.2, "HSE06-D3(BJ)": 7.96}}]}, "structures": {"about": "Positions in Å of the reacting groups and the atoms that hold them, with the vacuum along +z. The minima and saddles are r²SCAN+rVV10's. The slab is periodic in its plane, so two bonded atoms may be printed a cell apart.", "the path's start": "Cu54 -0.20 7.41 11.66; Cu55 -3.26 2.02 11.66; Cu57 -1.80 4.76 11.46; Cu59 4.22 4.63 11.44; Cu61 1.21 4.72 11.47; Cu65 -0.28 2.25 11.47; O72 2.74 5.49 12.14; O73 2.47 1.84 13.48; O74 -0.26 7.55 13.50; O75 -3.32 1.94 13.49; Cu77 0.01 -0.65 13.52; Cu78 -3.14 5.46 13.92; Cu80 3.01 5.01 13.96; Cu81 1.13 3.01 13.82; Cu84 4.42 7.85 13.85; Cu85 -1.87 3.05 13.70; Cu87 4.04 2.63 14.02; Cu88 1.42 8.19 13.85; Cu90 -0.46 5.70 13.63; Cu92 5.62 5.00 13.97; O93 -0.35 3.96 14.40; Br97 -2.83 5.24 16.11; H98 -0.52 4.09 15.36; Br99 2.26 5.83 16.03; H100 1.77 7.07 15.17", "the saddle": "Cu54 -0.26 7.40 11.66; Cu55 -3.17 1.97 11.67; Cu57 -1.78 4.79 11.47; Cu59 4.22 4.62 11.44; Cu61 1.22 4.73 11.48; Cu65 -0.27 2.28 11.47; O72 2.74 5.49 12.16; O73 2.40 1.96 13.49; O74 -0.39 7.57 13.49; O75 -3.09 1.86 13.51; Cu77 -0.29 -0.60 13.52; Cu78 -3.23 5.31 13.92; Cu80 3.15 5.24 13.97; Cu81 0.95 2.96 13.90; Cu84 4.34 7.78 13.90; Cu85 -1.70 3.14 13.49; Cu87 4.08 2.66 13.88; Cu88 1.34 8.18 13.75; Cu90 -0.53 5.75 13.78; Cu92 5.71 4.98 13.87; O93 -0.34 4.08 14.65; Br97 -3.01 4.99 16.12; H98 -0.89 4.03 15.46; Br99 2.55 5.21 16.24; H100 1.18 4.91 15.86", "the path's end": "Cu54 -0.32 7.32 11.67; Cu55 -3.17 2.00 11.68; Cu57 -1.82 4.80 11.46; Cu59 4.23 4.61 11.44; Cu61 1.16 4.74 11.44; Cu65 -0.31 2.32 11.55; O72 2.74 5.55 12.03; O73 2.32 2.06 13.51; O74 -0.45 7.32 13.51; O75 -3.09 1.91 13.52; Cu77 -0.45 -0.33 13.81; Cu78 -3.05 5.27 13.80; Cu80 2.20 5.40 13.79; Cu81 0.83 3.30 13.59; Cu84 4.21 7.93 13.87; Cu85 -1.65 3.24 13.53; Cu87 4.04 2.69 13.80; Cu88 1.22 8.06 13.76; Cu90 -0.43 5.36 13.58; Cu92 5.67 5.10 13.75; O93 -0.46 1.27 15.22; Br97 -2.38 4.49 15.78; H98 -1.30 1.52 15.63; Br99 1.39 4.64 15.74; H100 0.23 1.42 15.90"}, "notes_on_the_results": {"doubts": ["This is the stoichiometric face, whose singly bonded Cu have sunk sideways, 1.6 Å from their sites, and move easily. A face without them may be more stable, and wasn't tried.", "One of the potential's lowest adsorbed complexes reacted as DFT relaxed it, by this step or another, so there may be a way with no barrier.", "By the path's start Cu80 has already moved by over 1 Å, with Cu79–Cu88 parted. No saddle was located for that, and one may lie higher."]}, "run_times": ["search for the lowest product with the learned potential PET-MAD and D3(BJ), 2 runs (98 to 100 atoms): 210 to 324 s each on 16 vCPUs (AMD EPYC).", "r²SCAN+rVV10 relaxation in VASP, with the learned potential PET-MAD choosing the steps, 14 runs (96 to 100 atoms): 724 to 3,454 s each on 32 vCPUs (AMD EPYC, Intel Xeon).", "r²SCAN+rVV10 single point in VASP, after a rough start in RPBE, 17 runs (96 to 100 atoms): 1,760 to 5,643 s each on 32 vCPUs (AMD EPYC, Intel Xeon).", "r²SCAN+rVV10 relaxation of a molecule in VASP, with the learned potential PET-MAD choosing the steps, 2 runs (2 to 3 atoms): 61 to 127 s each on 8 vCPUs (AMD EPYC).", "r²SCAN+rVV10 single point of a molecule in VASP, after a rough start in RPBE, 2 runs (2 to 3 atoms): 95 to 110 s each on 8 vCPUs (AMD EPYC).", "relaxations with the learned potential PET-MAD and D3(BJ), 2 runs (97 to 98 atoms): 136 to 157 s each on 8 vCPUs (AMD EPYC).", "search for the step's paths with the learned potential PET-MAD and D3(BJ) (100 atoms): 5,904 s on 16 vCPUs (AMD EPYC).", "starts for a second search with the learned potential PET-MAD and D3(BJ) (100 atoms): 284 s on 8 vCPUs (AMD EPYC).", "searches for saddles and their ends with a learned potential, and not DFT (100 atoms): 240 s on one shared H100.", "r²SCAN+rVV10 search for saddles and their ends in VASP, with the learned potential PET-MAD choosing the steps (100 atoms): 8,710 s on 32 vCPUs (AMD EPYC).", "first guesses at the step's saddles with the learned potential PET-MAD and D3(BJ) (100 atoms): 412 s on 16 vCPUs (AMD EPYC).", "relaxations with a learned potential, and not DFT (97 atoms): 17 s on one shared H100.", "checks of the proposed structures with the learned potential PET-MAD and D3(BJ) (100 atoms): 50 s on 8 vCPUs (AMD EPYC).", "rev-vdW-DF2 single point of a molecule in VASP, after a rough start in RPBE, 2 runs (2 to 3 atoms): 32 to 33 s each on 8 vCPUs (AMD EPYC).", "RPBE single point of a molecule in VASP, after a rough start in RPBE, 2 runs (2 to 3 atoms): 15 s each on 8 vCPUs (AMD EPYC).", "HSE06-D3(BJ) single point of a molecule in VASP, after a rough start in RPBE, 2 runs (2 to 3 atoms): 22 to 23 s each on 8 vCPUs (AMD EPYC).", "rev-vdW-DF2 single point in VASP, after a rough start in RPBE, 5 runs (97 to 100 atoms): 1,001 to 1,931 s each on 16 vCPUs (AMD EPYC).", "RPBE single point in VASP, after a rough start in RPBE, 5 runs (97 to 100 atoms): 826 to 1,540 s each on 16 vCPUs (AMD EPYC).", "HSE06-D3(BJ) single point in VASP, after a rough start in RPBE, 5 runs (97 to 100 atoms): 3,431 to 13,431 s each on 32 vCPUs (AMD EPYC, Intel Xeon).", "r²SCAN+rVV10 force constants by finite differences in VASP, 5 runs (97 to 100 atoms): 10,657 to 38,097 s each on 32 vCPUs (AMD EPYC).", "r²SCAN+rVV10 force constants by finite differences in VASP, 2 runs (2 to 3 atoms): 238 to 368 s each on 8 vCPUs (AMD EPYC)."]}